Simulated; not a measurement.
{"material": "amorphous ErTaO₄ on monolayer WS₂", "family": "amorphous insulators on monolayer channels", "design": {"channel": "WS2", "host": "Ta", "guest": "Er", "share": 0.5, "nitrogen": 0}, "what": "one periodic stack of amorphous ErTaO₄ and monolayer WS₂, with two interfaces", "formula": "Er18Ta18W12H8O76S24", "method": "A stack is periodic, with one perfect trigonal prismatic sheet of 12 formula units between the two faces of a film of the insulator. The film was melted and quenched alone by the learned potential PET-MAD, with every mass set to 25 u, and four hydrogens on each face, which extra anions balance (two H₂O in an oxide). Restraints kept it within 21 Å, the anions apart, and each hydrogen on an anion near its face. That potential, with D3's dispersion, laid the sheet on the film and set the stack's height. Then r²SCAN+rVV10 relaxed its atoms for up to about eight steps at Γ, and r²SCAN at one other k-point lined up the sheet and the film's middle by the potentials at their atoms. The insulator's edges are medians over 6 cells of the glass alone, which PET-MAD quenched and r²SCAN relaxed. They are from PBE0 with 1/ε∞ of exact exchange, in one snapshot of PET-MAD's zero-point and 300 K vibrations. The sheet is cut from the 2H crystal, as r²SCAN+rVV10 relaxes that. Its edges are the free sheet's in HSE06, each moved as spin–orbit coupling moves r²SCAN's. The code is our DFT code, but for the crystal, the spin–orbit shifts and the glass's ε∞, which are VASP's.", "check_against_measurements": {"summary": "This method failed its check, against 20 barriers for holes by photoemission on MoS₂ and WS₂ of one or more layers. A change of insulator was 1.31 eV off (root mean square), where 0.5 was allowed and predicting no change gives 1.28. The values were 1.0 eV off, and the worst, one each of TiO₂ and ZnO, 2.5 eV. Three changes of channel on silica were 0.95 eV off, against 0.57. Six conduction edges by internal photoemission were from 0.4 eV too low to 1.4 eV too high. These figures are from before hydrogen was tethered to the anions in the melt. The channel's gap, which the barrier for electrons subtracts, is unchecked, as are the density, the permittivity and the bonds.", "properties": {}}, "known_limit": "Where our DFT code holds a lanthanide's 4f shell in the core, it uses pslibrary's PAW files with an added f projector. That projector was set by agreement with VASP, so a repeat in VASP isn't wholly independent.", "caveats": ["The barriers rest on the dipoles of the film's faces, which the potential and the assumed amount of hydrogen set, and the standard errors leave that out. The potential feels no long-range field, and nothing keeps a film unpolarised. So a stack's barriers are for the film's middle, between faces whose own can differ by 2 eV. An insulator that is grown on a sheet may meet it quite differently, and its screening of the sheet's gap isn't included.", "A stack has a gap if r²SCAN gives it over 0.3 eV at its one k-point. The others are averaged in, and the mean is unsound if they are the majority.", "The learned potential treated Er as Y. DFT has Er with its 4f shell in the core, so the edges leave out any 4f levels.", "By our own rule, a cell is partly crystallised if its cations' strongest Bragg peak is over half a perfect crystal's. Glassy ones have 0.15 to 0.4 of it, and some lie between.", "The hybrid's gaps of these glasses can miss those of real films by about 2 eV either way. Silica's is 9.9 eV against a measured 8.9 (Afanas'ev and Stesmans, 2000).", "The quick quench leaves defects in some films, such as molecules of water, or silicon with under four anions."], "this_stack": {"electron_barrier_ev": 2.096, "hole_barrier_ev": 1.513, "r2scan_gap_at_one_k_point_ev": 2.497}, "mean_of_all_stacks": {"electron_barrier_ev": 1.552, "hole_barrier_ev": 2.058, "percent_with_a_gap": 100.0}, "partly_crystallised": false, "strongest_bragg_peak_of_the_cations": 0.276, "closest_pair_across_without_hydrogen": {"atoms": "S–O", "angstrom": 3.07}, "hydrogens_on_no_anion": 0, "oxygens_with_two_or_more_hydrogens": 0, "quench_ps": 14.4, "structure_from_learned_potential": {"lattice_angstrom": [[10.97, 0.0, 0.0], [-5.485, 9.5, 0.0], [0.0, 0.0, 27.635]], "sites_fractional": [["W", 0.1732, 0.667, 0.0435], ["S", 0.8392, 0.3337, 0.9874], ["S", 0.839, 0.3348, 0.1005], ["W", 0.3404, 0.0006, 0.0444], ["S", 0.0061, 0.668, 0.9873], ["S", 0.0071, 0.6674, 0.0998], ["W", 0.1733, 0.1676, 0.045], ["S", 0.84, 0.8345, 0.9876], ["S", 0.8387, 0.8329, 0.1006], ["W", 0.3391, 0.5002, 0.0434], ["S", 0.0059, 0.1673, 0.9892], ["S", 0.0053, 0.1673, 0.1009], ["W", 0.5059, 0.8334, 0.0435], ["S", 0.1719, 0.4998, 0.9871], ["S", 0.1733, 0.5015, 0.1002], ["W", 0.5062, 0.3337, 0.0439], ["S", 0.1729, 0.0006, 0.9893], ["S", 0.1728, 0.0001, 0.1011], ["W", 0.6723, 0.6669, 0.0436], ["S", 0.338, 0.3316, 0.9874], ["S", 0.3403, 0.3353, 0.1005], ["W", 0.8381, 0.9994, 0.0445], ["S", 0.5061, 0.6669, 0.9865], ["S", 0.5056, 0.667, 0.0999], ["W", 0.6726, 0.1671, 0.044], ["S", 0.3393, 0.8347, 0.9873], ["S", 0.3393, 0.8332, 0.1003], ["W", 0.8394, 0.5003, 0.0436], ["S", 0.5055, 0.1664, 0.9875], ["S", 0.5064, 0.1678, 0.1007], ["W", 0.0055, 0.8336, 0.0444], ["S", 0.6729, 0.5003, 0.9871], ["S", 0.6733, 0.5011, 0.1001], ["W", 0.0058, 0.335, 0.0443], ["S", 0.6732, 0.0006, 0.9875], ["S", 0.6716, 0.9999, 0.1005], ["O", 0.4044, 0.7843, 0.6594], ["Ta", 0.7966, 0.6124, 0.5589], ["Er", 0.5438, 0.4087, 0.6345], ["O", 0.1461, 0.4581, 0.5607], ["O", 0.7283, 0.616, 0.6268], ["O", 0.5653, 0.5351, 0.4019], ["O", 0.5628, 0.0626, 0.4572], ["Ta", 0.6303, 0.1608, 0.7136], ["Ta", 0.7448, 0.1005, 0.4638], ["O", 0.44, 0.3646, 0.7151], ["O", 0.314, 0.3852, 0.4621], ["O", 0.928, 0.5584, 0.5291], ["O", 0.4497, 0.0176, 0.7264], ["Er", 0.908, 0.1266, 0.6761], ["Ta", 0.1415, 0.3027, 0.6], ["O", 0.9188, 0.455, 0.6234], ["Er", 0.2616, 0.409, 0.7103], ["O", 0.0737, 0.927, 0.815], ["O", 0.5426, 0.7015, 0.4664], ["Ta", 0.9357, 0.7485, 0.3583], ["O", 0.1558, 0.5558, 0.7337], ["O", 0.451, 0.7769, 0.5612], ["O", 0.9796, 0.7495, 0.589], ["Er", 0.1126, 0.3637, 0.4862], ["O", 0.2567, 0.9911, 0.8878], ["O", 0.1334, 0.901, 0.7194], ["Ta", 0.2352, 0.5977, 0.81], ["O", 0.7751, 0.2696, 0.4026], ["O", 0.855, 0.2892, 0.7097], ["Er", 0.5306, 0.6138, 0.8395], ["O", 0.9101, 0.919, 0.699], ["O", 0.0735, 0.9459, 0.348], ["O", 0.6957, 0.8727, 0.5989], ["O", 0.128, 0.0554, 0.4582], ["Ta", 0.2859, 0.9731, 0.8225], ["O", 0.1721, 0.522, 0.3543], ["Ta", 0.2698, 0.7139, 0.3302], ["Er", 0.9921, 0.5969, 0.2654], ["Ta", 0.2985, 0.1905, 0.4367], ["O", 0.0873, 0.3636, 0.6618], ["O", 0.526, 0.5606, 0.5412], ["Er", 0.5915, 0.7582, 0.39], ["Ta", 0.8929, 0.9254, 0.85], ["O", 0.9514, 0.1708, 0.4524], ["O", 0.5561, 0.2121, 0.3288], ["O", 0.8855, 0.5618, 0.7149], ["O", 0.7265, 0.9613, 0.5084], ["O", 0.7603, 0.746, 0.8638], ["O", 0.7114, 0.0948, 0.7704], ["Er", 0.0959, 0.6228, 0.5825], ["O", 0.1903, 0.2023, 0.2756], ["Ta", 0.0481, 0.9963, 0.7475], ["Ta", 0.5056, 0.3501, 0.7764], ["O", 0.0009, 0.2432, 0.3497], ["Er", 0.2617, 0.3897, 0.3242], ["O", 0.8393, 0.6576, 0.3023], ["O", 0.3249, 0.3836, 0.6284], ["O", 0.4749, 0.0095, 0.8399], ["O", 0.5476, 0.0557, 0.5891], ["O", 0.1162, 0.1853, 0.7318], ["Ta", 0.9811, 0.4793, 0.69], ["Ta", 0.9578, 0.3774, 0.3709], ["O", 0.4238, 0.8177, 0.3755], ["Er", 0.9336, 0.7418, 0.6667], ["O", 0.6157, 0.2637, 0.6615], ["O", 0.4454, 0.3736, 0.3138], ["O", 0.3513, 0.9339, 0.3052], ["Ta", 0.5486, 0.9077, 0.6189], ["O", 0.5486, 0.8029, 0.8024], ["O", 0.8874, 0.4248, 0.3161], ["O", 0.7932, 0.7799, 0.537], ["Er", 0.8212, 0.4433, 0.4627], ["O", 0.2242, 0.663, 0.2657], ["O", 0.4433, 0.3727, 0.8454], ["O", 0.8052, 0.2625, 0.5064], ["Er", 0.9202, 0.0114, 0.5594], ["O", 0.3339, 0.6295, 0.8654], ["O", 0.6733, 0.0364, 0.6719], ["Er", 0.2704, 0.8027, 0.7119], ["Er", 0.7451, 0.2624, 0.5847], ["O", 0.493, 0.3058, 0.4653], ["O", 0.2483, 0.7849, 0.7971], ["O", 0.3369, 0.1411, 0.7919], ["O", 0.6631, 0.4085, 0.5702], ["O", 0.4335, 0.6394, 0.3191], ["O", 0.339, 0.5197, 0.782], ["O", 0.0537, 0.4568, 0.8303], ["Er", 0.319, 0.1291, 0.3224], ["Ta", 0.5967, 0.7571, 0.5336], ["Ta", 0.6282, 0.9838, 0.8221], ["O", 0.6192, 0.5388, 0.7857], ["Er", 0.5408, 0.0558, 0.3797], ["Er", 0.9751, 0.0535, 0.3929], ["O", 0.0647, 0.112, 0.626], ["O", 0.0255, 0.4612, 0.4349], ["O", 0.8193, 0.8167, 0.3845], ["Ta", 0.526, 0.4955, 0.4687], ["O", 0.8963, 0.1827, 0.5973], ["O", 0.717, 0.5583, 0.4879], ["O", 0.1162, 0.2112, 0.5389], ["O", 0.8829, 0.9711, 0.786], ["O", 0.7722, 0.0047, 0.8666], ["O", 0.8912, 0.5557, 0.2008], ["O", 0.6309, 0.2883, 0.7655], ["O", 0.111, 0.6824, 0.6583], ["O", 0.1015, 0.7193, 0.3409], ["O", 0.3568, 0.0867, 0.3988], ["O", 0.8533, 0.5754, 0.3952], ["O", 0.7202, 0.995, 0.4003], ["O", 0.0397, 0.0389, 0.8962], ["Er", 0.6517, 0.4317, 0.3398], ["O", 0.2278, 0.23, 0.38], ["H", 0.4709, 0.647, 0.2871], ["H", 0.8296, 0.5531, 0.1758], ["H", 0.0917, 0.1385, 0.2706], ["H", 0.398, 0.9471, 0.2746], ["H", 0.3636, 0.2946, 0.8605], ["H", 0.9762, 0.4122, 0.8079], ["H", 0.0268, 0.0898, 0.9228], ["H", 0.1777, 0.0047, 0.8975]]}, "structure_after_r2scan": {"lattice_angstrom": [[10.97, 0.0, 0.0], [-5.485, 9.5, 0.0], [0.0, 0.0, 27.635]], "sites_fractional": [["W", 0.1741, 0.6912, 0.0441], ["S", 0.8407, 0.358, 0.9872], ["S", 0.8404, 0.3575, 0.1008], ["W", 0.3412, 0.0242, 0.0446], ["S", 0.0076, 0.6918, 0.9873], ["S", 0.0076, 0.6911, 0.101], ["W", 0.1744, 0.1912, 0.0448], ["S", 0.8399, 0.857, 0.9877], ["S", 0.8402, 0.8573, 0.1013], ["W", 0.3403, 0.5243, 0.0441], ["S", 0.0073, 0.1911, 0.9882], ["S", 0.0068, 0.1913, 0.1012], ["W", 0.5071, 0.8575, 0.0441], ["S", 0.1739, 0.5246, 0.9873], ["S", 0.1739, 0.5247, 0.1011], ["W", 0.5072, 0.3574, 0.0443], ["S", 0.1749, 0.0246, 0.9887], ["S", 0.1741, 0.0241, 0.1016], ["W", 0.6737, 0.6908, 0.0443], ["S", 0.3403, 0.3571, 0.9875], ["S", 0.3411, 0.3584, 0.1012], ["W", 0.84, 0.0238, 0.0445], ["S", 0.5073, 0.6908, 0.9872], ["S", 0.5069, 0.6908, 0.101], ["W", 0.674, 0.1912, 0.044], ["S", 0.3408, 0.858, 0.9874], ["S", 0.3407, 0.8571, 0.1012], ["W", 0.841, 0.5245, 0.0441], ["S", 0.5068, 0.1906, 0.9874], ["S", 0.508, 0.1913, 0.1012], ["W", 0.0072, 0.8576, 0.0445], ["S", 0.6736, 0.5242, 0.9874], ["S", 0.6742, 0.5242, 0.101], ["W", 0.0073, 0.3585, 0.0443], ["S", 0.6738, 0.0242, 0.9874], ["S", 0.6735, 0.0244, 0.101], ["O", 0.4018, 0.7924, 0.6538], ["Ta", 0.7892, 0.6034, 0.5593], ["Er", 0.5428, 0.397, 0.6338], ["O", 0.1432, 0.4574, 0.561], ["O", 0.7236, 0.6041, 0.6281], ["O", 0.5621, 0.5217, 0.4043], ["O", 0.5699, 0.0643, 0.4628], ["Ta", 0.632, 0.1529, 0.7119], ["Ta", 0.7526, 0.1062, 0.4617], ["O", 0.4344, 0.3485, 0.7114], ["O", 0.3052, 0.3863, 0.4629], ["O", 0.9231, 0.5512, 0.5311], ["O", 0.4503, 0.0099, 0.7246], ["Er", 0.91, 0.1215, 0.6741], ["Ta", 0.14, 0.3003, 0.5987], ["O", 0.9197, 0.4488, 0.6235], ["Er", 0.2624, 0.3976, 0.7077], ["O", 0.0698, 0.9181, 0.8126], ["O", 0.5513, 0.6994, 0.4656], ["Ta", 0.9318, 0.7399, 0.358], ["O", 0.1603, 0.5526, 0.7314], ["O", 0.4664, 0.7863, 0.557], ["O", 0.9721, 0.7387, 0.5911], ["Er", 0.1055, 0.3666, 0.4868], ["O", 0.2511, 0.9853, 0.8854], ["O", 0.1329, 0.8907, 0.719], ["Ta", 0.2389, 0.5901, 0.8064], ["O", 0.7729, 0.2684, 0.4086], ["O", 0.8582, 0.2811, 0.7087], ["Er", 0.5325, 0.6075, 0.8317], ["O", 0.9129, 0.9138, 0.6958], ["O", 0.0749, 0.938, 0.3496], ["O", 0.705, 0.8755, 0.5967], ["O", 0.1027, 0.0497, 0.4576], ["Ta", 0.282, 0.9645, 0.8202], ["O", 0.1708, 0.5005, 0.3586], ["Ta", 0.2631, 0.6962, 0.3371], ["Er", 0.9881, 0.5689, 0.2729], ["Ta", 0.2818, 0.1829, 0.4405], ["O", 0.0888, 0.3571, 0.6608], ["O", 0.5405, 0.5669, 0.5428], ["Er", 0.5897, 0.7489, 0.3899], ["Ta", 0.889, 0.9163, 0.8467], ["O", 0.9607, 0.2016, 0.4365], ["O", 0.5497, 0.2002, 0.3394], ["O", 0.8835, 0.5522, 0.7147], ["O", 0.7522, 0.9688, 0.5049], ["O", 0.7559, 0.735, 0.858], ["O", 0.7103, 0.0875, 0.7694], ["Er", 0.0898, 0.6189, 0.5834], ["O", 0.2022, 0.1893, 0.2776], ["Ta", 0.0489, 0.9908, 0.7449], ["Ta", 0.5044, 0.3408, 0.7728], ["O", 0.0045, 0.2265, 0.3426], ["Er", 0.2618, 0.376, 0.3239], ["O", 0.8414, 0.638, 0.3027], ["O", 0.3246, 0.3767, 0.6262], ["O", 0.4697, 0.0008, 0.838], ["O", 0.561, 0.0622, 0.5865], ["O", 0.1161, 0.18, 0.729], ["Ta", 0.9818, 0.4729, 0.6899], ["Ta", 0.9619, 0.3501, 0.377], ["O", 0.4164, 0.8013, 0.3825], ["Er", 0.9285, 0.7299, 0.6673], ["O", 0.6189, 0.2581, 0.6604], ["O", 0.4466, 0.3633, 0.318], ["O", 0.348, 0.9224, 0.3141], ["Ta", 0.5547, 0.9105, 0.6155], ["O", 0.5419, 0.794, 0.7964], ["O", 0.8876, 0.4058, 0.3256], ["O", 0.8028, 0.778, 0.5356], ["Er", 0.8328, 0.4478, 0.4623], ["O", 0.2186, 0.6493, 0.2722], ["O", 0.4492, 0.3716, 0.8417], ["O", 0.8311, 0.2685, 0.5066], ["Er", 0.9245, 0.007, 0.5604], ["O", 0.3419, 0.6194, 0.8608], ["O", 0.6774, 0.0301, 0.6708], ["Er", 0.2703, 0.7974, 0.7099], ["Er", 0.7553, 0.2644, 0.5823], ["O", 0.4681, 0.292, 0.4735], ["O", 0.2482, 0.7765, 0.7946], ["O", 0.333, 0.1327, 0.7895], ["O", 0.6596, 0.3981, 0.5707], ["O", 0.4321, 0.6288, 0.3233], ["O", 0.3413, 0.5108, 0.7769], ["O", 0.0599, 0.4506, 0.8288], ["Er", 0.3184, 0.12, 0.3286], ["Ta", 0.6119, 0.7636, 0.5311], ["Ta", 0.6209, 0.9724, 0.8193], ["O", 0.6172, 0.531, 0.7785], ["Er", 0.5216, 0.0367, 0.3872], ["Er", 0.9743, 0.0464, 0.3886], ["O", 0.0672, 0.1087, 0.6237], ["O", 0.0305, 0.4705, 0.4359], ["O", 0.8121, 0.8142, 0.377], ["Ta", 0.5193, 0.4864, 0.4709], ["O", 0.8964, 0.1777, 0.5982], ["O", 0.7107, 0.5421, 0.4886], ["O", 0.1028, 0.2085, 0.5361], ["O", 0.8845, 0.9683, 0.7828], ["O", 0.7639, 0.9904, 0.8634], ["O", 0.9025, 0.5223, 0.2059], ["O", 0.6315, 0.2812, 0.7635], ["O", 0.1074, 0.6766, 0.6583], ["O", 0.0958, 0.7025, 0.3471], ["O", 0.3439, 0.0749, 0.4067], ["O", 0.847, 0.5806, 0.3992], ["O", 0.7126, 0.9882, 0.4013], ["O", 0.0334, 0.0333, 0.8935], ["Er", 0.6463, 0.419, 0.3457], ["O", 0.2263, 0.2229, 0.3807], ["H", 0.471, 0.6448, 0.2911], ["H", 0.8363, 0.5154, 0.1821], ["H", 0.1047, 0.1254, 0.2703], ["H", 0.386, 0.9321, 0.2819], ["H", 0.3706, 0.2925, 0.857], ["H", 0.9757, 0.4033, 0.8094], ["H", 0.0198, 0.085, 0.9193], ["H", 0.1762, 0.0069, 0.8939]]}, "definitions": "The barrier for holes is the channel's valence edge less the insulator's, and that for electrons is the insulator's conduction edge less the channel's. By our own rule, the glass's valence edge passes over one filled level for every 20 anions, which in oxides usually puts it 0.2 to 0.7 eV under the highest, and with nitrogen can put it further. Its conduction edge passes over up to as many empty levels that are spread over fewer than ten atoms.", "run_times": ["r²SCAN and HSE06 on the channel in our DFT code, 2 runs (3 to 12 atoms): 22 to 28 s each on 16 vCPUs (AMD EPYC, Intel Xeon).", "melt, quench and vibrations of the glass with PET-MAD, 6 runs (96 atoms): 819 to 1,031 s each on 4 vCPUs (Intel Xeon).", "r²SCAN relaxation of the glass in our DFT code, 6 runs (96 atoms): 144 to 791 s each on 16 vCPUs (AMD EPYC, Intel Xeon).", "levels of the glass in our DFT code, once with HSE06 and twice with dielectric-dependent PBE0, 6 runs (96 atoms): 209 to 1,172 s each on 16 vCPUs (AMD EPYC, Intel Xeon).", "melt and quench of the film with PET-MAD, 16 runs (120 atoms): 681 to 2,093 s each on 4 vCPUs (AMD EPYC, Intel Xeon).", "relaxation of the sheet on the film with PET-MAD and D3, 16 runs (156 atoms): 253 to 636 s each on 4 vCPUs (AMD EPYC, Intel Xeon).", "r²SCAN+rVV10 relaxation of the stack in our DFT code, 16 runs (156 atoms): 68 to 209 s each on 16 vCPUs (AMD EPYC, Intel Xeon)."]}